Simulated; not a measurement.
{"formula": "FrRhF4", "space_group": "C2/c", "property": "band gap", "method": {"name": "HSE06, without phonons or spin–orbit coupling, but for the values that name the coupling", "program": "dft", "known_error": "In our tests on 13 compounds of Ru, Rh or Os without moments, to which it gave under 2.3 eV, HSE06's gap was always wider than the measured one, by 0.35 eV on average."}, "notes": ["If this gap lies between the filled and the empty d levels of Rh, excitations within that shell can absorb light far below it.", "The change that spin–orbit coupling makes to the gap is from HSE06 made self-consistent with it.", "Coordinates of k are in the reciprocal axes of the conventional cell.", "The remaining notes are on the crystal's structure and ground state.", "Nearly all the compounds of Fr from which the hull is built are copies of like elements' compounds, so a missing competing phase is likelier than usual."], "structure": {"cell": {"a": 14.743, "b": 5.448, "c": 5.433, "beta": 110.68}, "sites": [["Fr", "4e", 0, 0.2394, 0.25], ["Rh", "4c", 0.25, 0.25, 0], ["F", "8f", 0.1083, 0.284, 0.8515], ["F", "8f", 0.2314, 0.0703, 0.3026]], "relaxed_in": "r²SCAN", "starting_structure": "a guess, made by putting other elements into another crystal's structure, with its cell estimated from like compounds, by learned potentials and a fit to DFT's volumes"}, "values": {"band_gap_eV": 2.53, "gap_type": "direct", "valence_top_at": "Γ", "conduction_bottom_at": "Γ", "least_direct_gap_eV": 2.53, "band_gap_with_spin_orbit_eV": 2.47, "least_direct_gap_with_spin_orbit_eV": 2.47}, "ground_state": {"method": "r²SCAN", "program": "dft", "energy_above_hull_meV_per_atom": 4, "band_gap_eV": 0.85, "band_gap_with_spin_orbit_eV": 0.81, "magnetic_order": "none"}, "notes_on_the_results": {"notes": ["The conduction bands are as low at the zone-boundary point k = (1, 0, 0), to within 0.01 eV.", "The remaining notes are on the crystal's structure and ground state.", "The crystal's relaxation began in space group P-1 with 12 atoms in the primitive cell, and ended within 0.03 Å of the higher symmetry of space group C2/c."]}, "run_times": {"this_property": ["HSE06 single point with band energies (12 atoms, 100 k-points, bands at 6 k-points): 23 s on 32 vCPUs (AMD EPYC).", "HSE06 single point with band energies (12 atoms, 3×3×3 k-mesh, bands at 1 k-point): 21 s on 16 vCPUs (Intel Xeon).", "HSE06+SOC single point with band energies (12 atoms, 3×3×3 k-mesh, bands at 1 k-point): 3.3 min on 32 vCPUs (AMD EPYC).", "Together these used 2.0 vCPU-hours."]}}